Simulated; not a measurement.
{"formula": "La3MnN5", "space_group": "I4/mcm", "property": "magnetocrystalline anisotropy and orbital moments", "method": {"name": "r²SCAN with spin–orbit coupling, in the projected form, by second variation, summed by tetrahedra", "program": "dft", "known_error": "On 20 ferromagnetic metals in our tests, given their measured structures and orders, it had the measured easy direction for 16 and the anisotropy constant within a factor of two for 10, but another order can reverse its sign. r²SCAN has no unique form for spins that can tilt. On 60 random magnets with small cells, in the DFT code but with smearing, older PAW data and coarser k-meshes, the spin–orbit part in its multicollinear form, which we trust less, differed from the projected form's by a median of 21%, and had the other sign for 6. In the projected form, second variation came within 10% of self-consistent runs for 56 of the 58 of those that had both."}, "notes": ["The anisotropy is for 0 K, and includes the dipolar energy. We haven't tested the orbital moments against measurements.", "An element's sites are numbered as they come in the structure.", "The remaining notes are on the crystal's structure and ground state.", "r²SCAN can give a metal moments that are too large, or that the real one lacks, and can choose the wrong order."], "structure": {"cell": {"a": 6.886, "c": 11.136}, "sites": [["La", "4a", 0, 0, 0.25], ["La", "8h", 0.1762, 0.6762, 0], ["Mn", "4b", 0, 0.5, 0.25], ["N", "4c", 0, 0, 0], ["N", "16l", 0.1402, 0.6402, 0.3433]], "relaxed_in": "r²SCAN", "starting_structure": "a calculated one from the Alexandria database"}, "values": {"anisotropy_constant_MJ_per_m3": 0.066, "anisotropy_energy_meV_per_magnetic_atom": 0.055, "easy_axis": "c", "direction_is_clear_of_the_k_point_error": true, "spin_magnetisation_T": 0.09, "orbital_moments_μB": {"spins along c": {"La2": -0.002, "Mn": -0.01}, "spins along a": {"La2": -0.003, "Mn": -0.008}}}, "ground_state": {"method": "r²SCAN", "program": "dft", "energy_above_hull_meV_per_atom": 0, "magnetic_order": "ferromagnetic"}, "notes_on_the_results": {"notes": ["Spin–orbit coupling is added to the collinear state by second variation. In r²SCAN the spin moments within atomic spheres are Mn 0.84, N1 −0.04 μB.", "The easy axis is c. Spins at right angles to it, along a, cost 0.055 meV per magnetic atom more, so K = 0.066 MJ/m³, to within about 0.003 from the k-points and how they are summed.", "In meV per magnetic atom, the energy along a less that along c is made of +0.050 from spin–orbit coupling in second variation with smearing, +0.005 from removing the smearing and +0.000 from the dipolar fields between the atoms (without a sample's shape). Half the change in each element's spin–orbit energy is La +0.054, Mn −0.007, N +0.001. That splits what two elements cause together equally between them, and would add up to the first part if second order were exact.", "Orbital moments are means over a site's atoms, projected on orthogonalised (Löwdin) atomic orbitals, in second variation, and positive where parallel to the atom's spin.", "The anisotropy field 2|K|/M would be 1.89 T and the hardness 3.27, but no field, magnetic hardness or energy product is given as a value where μ₀M is under 0.2 T.", "The dipolar part is summed over the spin density of the run without spin–orbit coupling. It leaves out each atom's field on itself, taking an atom to be all the points that lie nearest to it. With touching spheres as the atoms, it would be −0.002 meV per magnetic atom, in place of +0.000.", "In its projected form, r²SCAN sees the spin density only along the direction that is being tested, so a tilt of the spins away from that direction has no exchange field.", "The finest k-mesh has 1,728 points. The directions' energies are summed on it by tetrahedra, which have no smearing but converge more slowly with the k-mesh. The density, the spin and orbital moments and the elements' shares have a Gaussian smearing of 0.1 eV. The PAW data and the cutoff, of 561 eV, are the defaults of the DFT code."]}, "run_times": {"this_property": ["r²SCAN single point (18 atoms, 6×6×6 k-mesh, spin-polarised): 40 s on 4 vCPUs (Intel Xeon).", "NumPy and SciPy, dipolar sum over the spin density: 14 s on 4 vCPUs (Intel Xeon).", "r²SCAN single point with force-theorem magnetic anisotropy, continued from the converged state (18 atoms, 6×6×6 k-mesh, 12×12×12 k-mesh for the non-self-consistent bands, spin-polarised): 6.2 min on 4 vCPUs (Intel Xeon).", "Together these used 28 vCPU-minutes."]}}